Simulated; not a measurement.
{"formula": "C16H23N3O6", "space_group": "P1", "property": "Bader charges", "method": {"name": "r²SCAN+rVV10, with Bader's analysis of the density", "program": "our DFT code", "known_error": "In our tests on over 100 crystals, our DFT code's and VASP's mean charges of an element differed by 0.01 e in the median, and by about 0.3 e at most, in perchlorates, where our DFT code's match a calculation with all the electrons."}, "notes": ["Sites are numbered by element in the order of the structure's list, and are given only where an element's atoms differ by 0.05 e or more.", "A Bader charge is not an oxidation state: in a salt it's usually smaller, and in an alloy it also counts how the atoms share the space.", "Our own script averages the atoms' charges, and gives any maximum of the density on a bond between two like atoms of a non-metal or metalloid to those atoms.", "The remaining notes are on the crystal's structure and ground state.", "In a crystal of molecules, the gap in r²SCAN+rVV10 was typically 35 to 45% narrower than by G₀W₀ in our tests."], "values": {"mean_charges_e": {"C": 0.45, "H": 0.13, "O": -1.21, "N": -1.01}, "charges_of_unlike_sites_e": {"C1": 0.01, "C2": 0.46, "C3": 0.59, "C4": 2.15, "C5": -0.01, "C6": 0.52, "C7": -0.02, "C8": 0.53, "C9": 0.39, "C10": 1.54, "C11": 0.46, "C12": 0.65, "C13": -0.03, "C14": -0.03, "C15": 0.0, "C16": -0.03, "H1": 0.02, "H2": 0.65, "H3": 0.0, "H4": 0.63, "H5": 0.04, "H6": 0.08, "H7": 0.01, "H8": 0.03, "H9": 0.06, "H10": 0.53, "H11": 0.05, "H12": 0.48, "H13": 0.03, "H14": 0.12, "H15": 0.05, "H16": 0.05, "H17": 0.07, "H18": 0.0, "H19": 0.05, "H20": 0.04, "H21": 0.0, "H22": 0.03, "H23": 0.05, "O1": -1.2, "O2": -1.15, "O3": -1.21, "O4": -1.16, "O5": -1.24, "O6": -1.27, "N1": -1.27, "N2": -0.93, "N3": -0.84}, "mean_basin_volumes_Å3": {"C": 8.4, "H": 5.7, "O": 15.8, "N": 13.2}}, "structure": {"cell": {"a": 5.256, "b": 5.589, "c": 14.415, "alpha": 80.32, "beta": 84.22, "gamma": 74.77}, "sites": [["C", "1a", 0, 0, 0], ["C", "1a", 0.0133, 0.089, 0.3226], ["C", "1a", 0.1217, 0.5935, 0.8989], ["C", "1a", 0.1331, 0.7799, 0.4635], ["C", "1a", 0.1833, 0.2249, 0.2527], ["C", "1a", 0.2211, 0.7993, 0.0199], ["C", "1a", 0.281, 0.5962, 0.9704], ["C", "1a", 0.2773, 0.2352, 0.5849], ["C", "1a", 0.3116, 0.4884, 0.6002], ["C", "1a", 0.5497, 0.4418, 0.6595], ["C", "1a", 0.5909, 0.6177, 0.1133], ["C", "1a", 0.7148, 0.7933, 0.8105], ["C", "1a", 0.8013, 0.2738, 0.3724], ["C", "1a", 0.8419, 0.994, 0.9304], ["C", "1a", 0.8955, 0.7925, 0.8789], ["C", "1a", 0.899, 0.9229, 0.2739], ["H", "1a", 0.0578, 0.7781, 0.2468], ["H", "1a", 0.0214, 0.1464, 0.6832], ["H", "1a", 0.0618, 0.3538, 0.1992], ["H", "1a", 0.051, 0.4171, 0.8068], ["H", "1a", 0.1197, 0.2661, 0.537], ["H", "1a", 0.1339, 0.5829, 0.6392], ["H", "1a", 0.2774, 0.3317, 0.2892], ["H", "1a", 0.3346, 0.0914, 0.2171], ["H", "1a", 0.4506, 0.4399, 0.9848], ["H", "1a", 0.4134, 0.8024, 0.6925], ["H", "1a", 0.4613, 0.1266, 0.5545], ["H", "1a", 0.5235, 0.6894, 0.4928], ["H", "1a", 0.532, 0.4425, 0.1373], ["H", "1a", 0.542, 0.9522, 0.8019], ["H", "1a", 0.6749, 0.6699, 0.1706], ["H", "1a", 0.6758, 0.1785, 0.4214], ["H", "1a", 0.6704, 0.1469, 0.9129], ["H", "1a", 0.6779, 0.4051, 0.32], ["H", "1a", 0.7374, 0.595, 0.0539], ["H", "1a", 0.7621, 0.8373, 0.3213], ["H", "1a", 0.7933, 0.0372, 0.2137], ["H", "1a", 0.8895, 0.3827, 0.4101], ["H", "1a", 0.9631, 0.1577, 0.0384], ["O", "1a", 0.1899, 0.3978, 0.8511], ["O", "1a", 0.2072, 0.9335, 0.3893], ["O", "1a", 0.2161, 0.0986, 0.6729], ["O", "1a", 0.3677, 0.8188, 0.089], ["O", "1a", 0.7124, 0.2365, 0.6675], ["O", "1a", 0.9084, 0.7567, 0.4845], ["N", "1a", 0.3461, 0.6506, 0.5125], ["N", "1a", 0.5589, 0.6349, 0.7017], ["N", "1a", 0.7521, 0.6111, 0.7619]], "relaxed_in": "r²SCAN+rVV10", "starting_structure": "a measured one from the Crystallography Open Database"}, "ground_state": {"method": "r²SCAN+rVV10", "program": "our DFT code", "energy_above_hull_meV_per_atom": 189, "magnetic_order": "none"}, "notes_on_the_results": {"notes": ["The remaining notes are on the crystal's structure and ground state.", "Its volume ends 5% smaller than in the measured structure from which it began. The calculation leaves out thermal and zero-point expansion."]}, "run_times": {"this_property": ["Our DFT code, r²SCAN+rVV10 single point with Bader charges (48 atoms, 112 k-points): 44 s on 16 vCPUs (AMD EPYC)."]}}